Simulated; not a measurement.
{"formula": "Ag2ZnAlF7", "space_group": "Imma", "property": "surface energy and band edges", "of": {"face": "(0 1 1)", "terminations": ["2 F, with F at 0.35 Å beneath it as cut", "F, with F at 1.12 Å and 2 F at 1.57 Å beneath it as cut"]}, "method": {"name": "r²SCAN on a slab, with HSE06 for the band edges that are marked so", "program": "dft", "known_error": "In our tests on ten faces, ionisation energies were on average 0.4 eV off in HSE06 and 0.8 in r²SCAN, and up to 1.1 and 1.7 too low (MgO), and seven faces' affinities 0.3 and 0.4 eV off on average, and up to 0.9 and 1.2; the surface energy is untested."}, "notes": ["The band edges are the crystal's own, and leave out the face's states in the gap, which either side may hold.", "The cut parts a slightly buckled plane of atoms, and a face that ends in the whole plane can have very different values.", "The slab's two sides differ, so its energy and stress are their means, and any pair of numbers is in the order of the terminations.", "The slab is bare and stoichiometric. A learned potential (PET-OMat) chose its cut and starting positions, from which r²SCAN relaxed it, with its middle held. A reconstruction may have been missed.", "The remaining notes are on the crystal's structure and ground state.", "r²SCAN puts Cu's and Ag's filled d levels too high, so such a compound's gap is typically 1 to 2 eV too narrow, and can close."], "values": {"mean_surface_energy_J_per_m2": 0.53, "ionisation_energy_eV": [7.29, 7.82], "electron_affinity_eV": [5.03, 5.56], "ionisation_energy_hse06_eV": [8.39, 8.94], "electron_affinity_hse06_eV": [4.52, 5.07], "empty_surface_states_below_conduction_bottom_eV": 0.2, "mean_tensile_surface_stress_averaged_over_directions_N_per_m": 1.6, "outer_atoms_move_out_from_slab_middle_A": [{"F": -0.03}, {"F": -0.21}]}, "structure": {"cell": {"a": 7.204, "b": 10.119, "c": 7.611}, "sites": [["Ag", "4a", 0, 0, 0], ["Ag", "4c", 0.25, 0.25, 0.25], ["Zn", "4d", 0.25, 0.25, 0.75], ["Al", "4b", 0, 0, 0.5], ["F", "4e", 0, 0.25, 0.8639], ["F", "8h", 0, 0.0868, 0.2893], ["F", "16j", 0.1801, 0.1105, 0.5718]], "relaxed_in": "r²SCAN", "starting_structure": "a calculated one from the Materials Cloud three-dimensional crystals database, as copied in the data set Massive Atomic Diversity", "slab": {"atoms": 66, "thickness_A": 18.2, "surface_cell": {"a": 7.2, "b": 7.28, "gamma": 60.4}}}, "ground_state": {"method": "r²SCAN", "program": "dft", "energy_above_hull_meV_per_atom": 1, "magnetic_order": "none"}, "notes_on_the_results": {"notes": ["The cut breaks 8.8 Ag–F (2.37 to 2.46 Å) and 4.4 Zn–F (2.02 Å) bonds per nm², besides 6.6 Ag–F (2.73 to 2.87 Å) contacts, for the two new faces together."]}, "run_times": {"this_property": ["The learned potential PET-OMat, first guess at the structure, which DFT may not use (22 atoms): 9 s on 4 vCPUs (Intel Xeon).", "The learned potential PET-OMat, screening and relaxations of candidate slabs, 4 runs (at most 128 atoms): from 2.1 min (1 face) to 7.2 min (12 faces) on 16 vCPUs, summing to 17 min.", "r²SCAN single point, 17 runs: from 10 s (44 atoms, 30 k-points) to 3.1 min (66 atoms, 64 k-points, cell with vacuum) on 16 vCPUs, summing to 15 min.", "r²SCAN single point, 5 runs: from 15 s (22 atoms, 45 k-points) to 23 s (22 atoms, 108 k-points) on 4 vCPUs (AMD EPYC), summing to 95 s.", "r²SCAN relaxation in a fixed cell, 6 runs (cell with vacuum): from 22 s (66 atoms, 6 k-points, 6 steps) to 2.1 min (132 atoms, 6 k-points, 6 steps) on 16 vCPUs, summing to 6.7 min.", "r²SCAN single point with band energies, 3 runs (cell with vacuum): from 46 s (66 atoms, 9 k-points, bands at 13 k-points) to 3.3 min (132 atoms, 6 k-points, bands at 17 k-points) on 16 vCPUs, summing to 5.7 min.", "r²SCAN single point with band energies, 2 runs (22 atoms, bands at 1 k-point): 12 s (3×3×3 k-mesh) and 14 s (45 k-points) on 4 vCPUs (AMD EPYC).", "HSE06 single point with band energies (22 atoms, 45 k-points, bands at 1 k-point): 22 s on 16 vCPUs (Intel Xeon).", "HSE06 single point, 3 runs (cell with vacuum): from 27 s (44 atoms, 4 k-points) to 1.9 min (66 atoms, 6 k-points) on 16 vCPUs (AMD EPYC), summing to 3.8 min.", "Together these used 13 vCPU-hours.", "These runs were for 5 cuts of its faces together."]}}